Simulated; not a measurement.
{"formula": "Ti3Mn4P4", "space_group": "Immm", "property": "magnetic ordering temperature, exchange couplings and magnons", "method": {"name": "r²SCAN linear response, with a classical Monte Carlo", "program": "The DFT code and UppASD 6.0.2"}, "notes": ["The spins are turned slightly, with all the electrons free to relax, and the energy is mapped on E = −Σ J e·e over pairs of unit vectors, so a positive J favours parallel spins.", "The model leaves out anisotropy, which can hold a collinear order against a small gain.", "The Curie–Weiss temperature is much rougher than an ordering temperature, and can have the wrong sign where couplings compete.", "A coupling's neighbours are the number of such pairs that an atom of its first site has, on average.", "The remaining notes are on the crystal's structure and ground state.", "r²SCAN can give a metal moments that are too large, or that the real one lacks, and can choose the wrong order."], "caution": "Some of these results are doubtful; see the notes after them.", "values": {"neel_temperature_K": null, "mean_field_temperature_K": null, "curie_weiss_temperature_K": 309, "model_keeps_the_order": false, "magnon_bandwidth_meV": null, "mean_spins_with_what_they_induce_μB": {"Mn": 2.01}, "chief_couplings": [{"pair": "Mn–Mn", "distance_Å": 2.64, "neighbours": 2, "spins": "parallel", "J_meV": 22.7}, {"pair": "Mn–Mn", "distance_Å": 2.69, "neighbours": 1, "spins": "opposed", "J_meV": 42.7}, {"pair": "Mn–Mn", "distance_Å": 3.45, "neighbours": 2, "spins": "parallel", "J_meV": 22.5}, {"pair": "Mn–Mn", "distance_Å": 4.1, "neighbours": 1, "spins": "opposed", "J_meV": 1.8}, {"pair": "Mn–Mn", "distance_Å": 4.38, "neighbours": 2, "spins": "opposed", "J_meV": -18.6}, {"pair": "Mn–Mn", "distance_Å": 5.05, "neighbours": 1, "spins": "parallel", "J_meV": -14.4}, {"pair": "Mn–Mn", "distance_Å": 6.12, "neighbours": 2, "spins": "parallel", "J_meV": 19.1}, {"pair": "Mn–Mn", "distance_Å": 7.22, "neighbours": 4, "spins": "parallel", "J_meV": 7.8}, {"pair": "Mn–Mn", "distance_Å": 7.22, "neighbours": 4, "spins": "parallel", "J_meV": -1.9}]}, "structure": {"cell": {"a": 3.455, "b": 6.79, "c": 12.269}, "sites": [["Ti", "2a", 0, 0, 0], ["Ti", "4j", 0.5, 0, 0.3867], ["Mn", "8l", 0, 0.3017, 0.3261], ["P", "4h", 0, 0.204, 0.5], ["P", "4i", 0, 0, 0.2275]], "relaxed_in": "r²SCAN", "starting_structure": "a calculated one from the Alexandria database"}, "ground_state": {"method": "r²SCAN", "program": "dft", "energy_above_hull_meV_per_atom": 84, "magnetic_order": "antiferromagnetic"}, "notes_on_the_results": {"notes": ["In this calculation it is a metal.", "All of one atom's couplings add up to: Mn +125 meV. In such a sum each counts as positive where it favours this order. The model fades them out between 12 and 24 Å, and each sum is of the faded ones, though the chief couplings are given whole. In the model, parallel spins lie 22 meV per spin above this order, with the structure held.", "Cooled in UppASD, the model ends in another collinear order, 27 meV per spin below this order. That gain is 30.5% of the cooled state's energy. In that state the Mn–Mn pairs at 2.69 Å that are opposed in this order have a mean cosine of +1.00, and the Mn–Mn pairs at 3.45 Å that are parallel in this order have a mean cosine of −1.00.", "In a classical Monte Carlo (UppASD) the cooled state orders at 518 K, against 695 K in mean field. Since that state isn't the collinear order that was calculated, neither of its temperatures is given as a value. Couplings from small turns may not hold so far from the calculated order, so they suggest only that turning some spins would lower it.", "The response is on a k-mesh of 640 points, with a smearing of 0.1 eV.", "A metal's distant couplings converge slowly. In our test on 142 metals of up to 16 atoms, by the force theorem, a k-mesh 1.5 times as fine, with the couplings faded out by 36 Å, changed the mean-field temperature by a median 1%. It changed those stiffnesses and magnon speeds that we would give as values by a median 3%, and one in ten by over 14%, and it reversed the order's stability against small turns in 9 of the metals."]}, "run_times": {"this_property": ["r²SCAN single point (11 atoms, 120 k-points, spin-polarised, light settings): 17 s on 4 vCPUs (Intel Xeon).", "r²SCAN single point with exchange couplings (11 atoms, 640 k-points, spin-polarised): 8.9 min on 16 vCPUs (Intel Xeon).", "UppASD, classical Heisenberg Monte Carlo temperature scan with the model's ground state (4 spins and 3,190 couplings per cell, supercells of some thousands of spins): 11 min on 4 vCPUs (Intel Xeon).", "Together these used 3.1 vCPU-hours."]}}